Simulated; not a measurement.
{"formula": "C5H5ClCuN2O3", "space_group": "C2/c", "property": "altermagnetism and spin splitting", "method": {"name": "r²SCAN+rVV10", "program": "dft", "known_error": "Its classing of a given order agreed with a second analysis for all 137 antiferromagnets in our tests, so it is as sure as the calculated order and structure."}, "notes": ["These values belong to the calculated collinear order, which may well not be the real one, and another order would have others.", "In the calculated order, spins are opposed in all of the Cu–Cu pairs at 4.98 Å and in none at 5.62 Å. The real crystal's pattern can be another.", "The remaining notes are on the crystal's structure and ground state.", "r²SCAN binds monovalent Cu in oxides too weakly against divalent Cu and the metal, by about 0.1 eV for each Cu atom in our test against measurement. So it makes Cu₂O unstable against CuO and Cu, though the real one is stable. r²SCAN binds monovalent Cu in halides too weakly against divalent Cu and the metal, by 0.3 to 0.5 eV for each Cu atom in our tests against measurement. So it makes the real CuCl, CuBr and CuI unstable, and halides with less Cu too stable.", "Without a U, the gap in r²SCAN+rVV10 of a compound with moments on an open d shell can be several times too narrow.", "r²SCAN+rVV10 can choose the wrong magnetic order, or give one to a crystal that really has none."], "caution": "Some of these results are doubtful; see the notes after them.", "values": {"is_altermagnet": false, "largest_spin_moment_within_a_sphere_μB": 0.64, "best_other_order_less_best_altermagnet_meV_per_magnetic_atom": -0.4}, "structure": {"cell": {"a": 17.973, "b": 6.124, "c": 13.295, "beta": 104.48}, "sites": [["Cu", "8f", 0.1168, 0.0653, 0.1432], ["C", "8f", 0.0838, 0.2027, 0.9203], ["C", "8f", 0.0896, 0.1714, 0.8193], ["C", "8f", 0.1373, 0.1355, 0.4642], ["C", "8f", 0.1395, 0.1718, 0.3619], ["C", "8f", 0.1691, 0.2921, 0.5509], ["O", "8f", 0.1624, 0.2289, 0.64], ["O", "8f", 0.2002, 0.4622, 0.5327], ["O", "8f", 0.2321, 0.2052, 0.1719], ["N", "8f", 0.1087, 0.0494, 0.9919], ["N", "8f", 0.1165, 0.0166, 0.2907], ["H", "8f", 0.0598, 0.35, 0.9444], ["H", "8f", 0.0738, 0.299, 0.7611], ["H", "8f", 0.1609, 0.3241, 0.3385], ["H", "8f", 0.227, 0.3404, 0.131], ["H", "8f", 0.2333, 0.2683, 0.76], ["Cl", "8f", 0.0377, 0.3508, 0.1321]], "relaxed_in": "r²SCAN+rVV10", "starting_structure": "a measured one from the Crystallography Open Database"}, "ground_state": {"method": "r²SCAN+rVV10", "program": "dft", "energy_above_hull_meV_per_atom": 198, "magnetic_order": "antiferromagnetic", "kind_of_order_is_decided_in_this_method": false}, "notes_on_the_results": {"notes": ["It isn't an altermagnet, since an inversion takes one spin's atoms to the other's, which makes the two spins' bands the same at every k-point. Of the orders that were searched, the best altermagnet lies within 0.5 meV per Cu of it, which is too close to rank. That compares the best order of each sort on the structure and k-points of the search's rougher runs, and so leaves out what each gains by relaxing.", "The remaining notes are on the crystal's structure and ground state.", "Its volume ends 6% smaller than in the measured structure from which it began. The calculation leaves out thermal and zero-point expansion.", "The magnetic order is undecided, since the lowest states are too close to rank with confidence.", "The gap depends on the order: in r²SCAN+rVV10 and on the same k-points, another state, with a net moment of 0.5 μB per formula unit, has a gap that is 0.06 eV narrower."]}}